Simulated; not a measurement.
{"material": "Pt on ZnTe(001)", "family": "semiconductors under one contact", "design": {"semiconductor": "ZnTe", "face": "(001)", "contact": "Pt"}, "name": "Pt on ZnTe(001)", "semiconductor": "ZnTe", "semiconductor_face": "(001)", "contact": "Pt", "contact_structure": "fcc", "contact_space_group": "Fm-3m", "spin": "none, so any magnetic order is left out", "terminating_element": null, "segregated_element": null, "method": "Periodic cells of alternating semiconductor and contact, each with two interfaces and its own orientation of the contact, which takes the strain. The learned potential PET-MAD chose each cell's endings and arrangement. Our DFT code then relaxed all but the semiconductor's middle in r²SCAN (PAW, 480 eV). A barrier joins r²SCAN's Fermi level to the bulk's HSE06 band edges through the electrostatic potential in that middle, with spin–orbit coupling in the valence edge. It and the interface energy are means of the cell's two interfaces. The interface energy is against the bulk semiconductor and the strained contact, whose strain energy is the learned potential's, at the chemical potentials given, and against the pure element for any added atoms. A relaxation has settled once its forces are under 0.12 eV/Å and the next step promises under 0.03 eV, or once they are under 0.35 eV/Å and two steps have gained under 0.03 eV.", "check_against_measurements": {"summary": "The calculated electron barriers were compared with 84 published values, for cleanly laid metals and a few silicides on 16 semiconductors, and their difference between two semiconductors under one contact was 0.42 eV off (root mean square), or 0.38 eV without two partly finished cases. Diamond, SiC, GaN and ZnO were then set aside, as their barriers had been 0.6 to 1.2 eV off in separate checks of changing the contact, and on the other eleven it was 0.30 eV off, against 0.58 eV for predicting none, with barriers that were 0.16 eV too low on average, and nearly 0.4 eV on ZnS, ZnTe and CdTe. The difference between two contacts on one III–V crystal was worse than predicting none, and so was that between two nitrides or other such compounds on Si or Ge. On Ge, counting a later comparison, six of the seven contacts that were calculated under 0.35 eV measure 0.49 to 0.60. The ordered alloys, InAs, GaSb, AlSb, AlP, BP, BAs, BeTe, CdSe, the polar faces of CdS, compound contacts on any of these but Si and Ge, hole barriers, interface energies and the effect of changing the face are unchecked.", "properties": {"electron barrier": {"bar": "missed, with an error in a change of 0.42 eV, against a bar of 0.40 and 1.50 for predicting no change, once two partly finished cases are counted", "least_change_taken_as_resolved": "0.45 eV"}}, "failed": {"a barrier's change between two contacts on one III–V crystal": "an error in a change of 0.22 eV, against a bar of 0.40 and 0.17 for predicting no change", "a barrier's change between two nitrides or other such compounds on Si or Ge": "an error in a change of 0.36 eV, against a bar of 0.40 and 0.26 for predicting no change"}}, "notes": ["every interface is clean and at 0 K; the search lets the outer 3 to 4 Å of each crystal mix, which for a reactive metal can take up most or all of the contact, as that may be only 11 Å thick", "the search is short and can miss the lowest arrangement, and the barriers have no image lowering or band bending", "the k-mesh is shifted to leave out the zone's centre, so states at a band's very edge aren't sampled; a negative barrier means that the Fermi level lies in the band, and its size is rough", "VASP supplied the band edges' small steps from the k-mesh to the true extrema, and the spin–orbit shift"], "caution": "Some of these results are doubtful; see the notes after them.", "electron_barrier_eV": 1.22, "hole_barrier_eV": 0.74, "hse06_band_gap_eV": 1.96, "interface_energy_J_per_m2": 0.29, "values_are": "means over the cells", "cells_without_a_result": 0, "barrier_standard_error_eV": 0.16, "barrier_standard_error_is": "from these cells' scatter", "chemical_potentials_against_the_elements_eV": {"Zn": -0.57, "Te": -0.57, "Pt": 0.0}, "cells": [{"contact_face": "(100)", "contact_strains_percent": [3.5, 3.5], "area_angstrom2": 74.8, "formula": "Pt57Te32Zn37", "electron_barrier_eV": 1.54, "hole_barrier_eV": 0.41, "interface_energy_J_per_m2": 0.28, "rough_electron_barriers_at_the_semiconductors_upper_and_lower_faces_from_the_field_in_its_middle_eV": [1.88, 1.21], "k_mesh": [4, 4, 1], "largest_force_eV_per_angstrom": 0.077, "relaxation_settled": true, "thickest_mixed_layer_angstrom": 2.1, "contact_atoms": 57, "contact_atoms_over_3.6_angstrom_from_the_semiconductors": 21, "structure_from_the_learned_potential": {"lattice_angstrom": [[8.647, 0.0, 0.0], [0.0, 8.647, 0.0], [3.258, 1.824, 36.713]], "species": ["Pt", "Pt", "Pt", "Pt", "Pt", "Pt", "Pt", "Pt", "Pt", "Zn", "Zn", "Zn", "Zn", "Zn", "Pt", "Pt", "Pt", "Pt", "Pt", "Pt", "Te", "Te", "Te", "Te", "Zn", "Zn", "Zn", "Zn", "Te", "Te", "Te", "Te", "Zn", "Zn", "Zn", "Zn", "Te", "Te", "Te", "Te", "Zn", "Zn", "Zn", "Zn", "Te", "Te", "Te", "Te", "Zn", "Zn", "Zn", "Zn", "Te", "Te", "Te", "Te", "Zn", "Zn", "Zn", "Zn", "Te", "Te", "Te", "Te", "Zn", "Zn", "Zn", "Zn", "Te", "Te", "Te", "Te", "Zn", "Zn", "Zn", "Te", "Te", "Te", "Te", "Pt", "Pt", "Pt", "Pt", "Pt", "Pt", "Zn", "Zn", "Zn", "Zn", "Zn", "Pt", "Pt", "Pt", "Pt", "Pt", "Pt", "Pt", "Pt", "Pt", "Pt", "Pt", "Pt", "Pt", "Pt", "Pt", "Pt", "Pt", "Pt", "Pt", "Pt", "Pt", "Pt", "Pt", "Pt", "Pt", "Pt", "Pt", "Pt", "Pt", "Pt", "Pt", "Pt", "Pt", "Pt", "Pt", "Pt"], "cartesian_positions_angstrom": [[6.742, 6.12, -13.992], [0.948, 6.05, -13.948], [3.894, 6.042, -13.939], [6.715, 3.096, -13.868], [3.819, 3.162, -13.833], [3.79, 0.326, -13.842], [0.96, 3.219, -13.842], [6.756, 0.326, -13.799], [1.011, 0.369, -13.824], [8.062, 4.61, -12.333], [2.489, 4.743, -12.266], [8.278, 7.539, -12.271], [5.105, 1.723, -12.16], [8.24, 1.725, -12.159], [5.194, 7.503, -12.075], [5.407, 4.645, -12.034], [2.429, 7.369, -12.026], [2.225, 1.961, -11.744], [0.566, 5.88, -10.532], [6.537, 0.665, -10.272], [6.691, 6.728, -10.093], [6.342, 3.269, -9.929], [2.251, 0.112, -9.89], [2.222, 3.862, -9.832], [8.435, 0.209, -8.57], [4.639, 0.088, -8.604], [8.537, 4.399, -8.468], [4.391, 4.196, -8.282], [4.343, 6.491, -6.982], [4.328, 2.051, -6.792], [-0.009, 6.595, -6.916], [-0.01, 2.252, -6.866], [6.486, 2.162, -5.35], [6.486, 6.486, -5.35], [2.162, 2.162, -5.35], [2.162, 6.486, -5.35], [6.486, 4.324, -3.822], [6.486, 8.647, -3.822], [2.162, 4.324, -3.822], [2.162, 8.647, -3.822], [0.0, 0.0, -2.293], [0.0, 4.324, -2.293], [4.324, 0.0, -2.293], [4.324, 4.324, -2.293], [0.0, 2.162, -0.764], [0.0, 6.486, -0.764], [4.324, 2.162, -0.764], [4.324, 6.486, -0.764], [2.162, 6.486, 0.764], [2.162, 2.162, 0.764], [6.486, 6.486, 0.764], [6.486, 2.162, 0.764], [2.162, 8.647, 2.293], [2.162, 4.324, 2.293], [6.486, 8.647, 2.293], [6.486, 4.324, 2.293], [4.324, 4.324, 3.822], [4.324, 0.0, 3.822], [8.647, 4.324, 3.822], [8.647, 0.0, 3.822], [4.324, 6.486, 5.35], [4.324, 2.162, 5.35], [8.647, 6.486, 5.35], [8.647, 2.162, 5.35], [6.488, 2.278, 6.895], [6.458, 6.384, 6.887], [2.16, 2.226, 6.88], [2.185, 6.378, 6.905], [6.372, 0.01, 8.323], [2.11, 4.277, 8.474], [6.662, 4.342, 8.5], [2.186, 0.002, 8.385], [4.391, 4.013, 9.791], [8.606, 8.457, 9.685], [4.31, 0.298, 10.091], [4.277, 6.472, 11.282], [0.474, 6.089, 11.308], [7.013, 2.152, 11.429], [1.816, 2.187, 11.548], [4.413, 2.299, 11.786], [7.45, 8.175, 11.901], [2.446, 6.449, 13.121], [8.535, 3.45, 13.264], [5.766, 6.476, 13.353], [2.71, 0.578, 13.396], [5.553, 0.545, 13.473], [2.774, 3.776, 13.489], [5.742, 3.772, 13.522], [0.028, 0.747, 13.69], [8.402, 6.466, 13.728], [4.25, 2.206, 15.058], [4.174, 5.078, 15.143], [1.29, 4.991, 15.204], [4.146, 7.867, 15.215], [7.051, 2.138, 15.235], [7.066, 7.973, 15.289], [1.335, 7.847, 15.292], [7.099, 4.978, 15.294], [1.395, 2.192, 15.285], [2.76, 6.428, 17.19], [2.814, 3.607, 17.151], [2.801, 0.717, 17.125], [8.546, 6.464, 17.19], [8.568, 3.57, 17.148], [8.551, 0.696, 17.165], [5.635, 6.456, 17.148], [5.591, 3.581, 17.134], [5.616, 0.735, 17.127], [1.336, 4.991, 19.068], [1.36, 2.135, 19.018], [1.336, 7.911, 19.053], [7.096, 4.992, 19.0], [7.085, 2.146, 18.995], [7.094, 7.905, 19.006], [4.208, 5.018, 19.059], [4.213, 2.155, 19.054], [4.212, 7.917, 19.013], [8.516, 3.543, 20.914], [8.522, 0.744, 20.874], [8.522, 6.415, 20.893], [5.683, 3.588, 20.922], [5.675, 0.691, 20.887], [5.685, 6.455, 20.879], [2.768, 3.558, 20.968], [2.796, 0.728, 20.907], [2.776, 6.45, 20.912]]}, "structure_relaxed_in_r2scan": {"lattice_angstrom": [[8.647, 0.0, 0.0], [0.0, 8.647, 0.0], [3.239, 1.828, 36.642]], "species": ["Pt", "Pt", "Pt", "Pt", "Pt", "Pt", "Pt", "Pt", "Pt", "Zn", "Zn", "Zn", "Zn", "Zn", "Pt", "Pt", "Pt", "Pt", "Pt", "Pt", "Te", "Te", "Te", "Te", "Zn", "Zn", "Zn", "Zn", "Te", "Te", "Te", "Te", "Zn", "Zn", "Zn", "Zn", "Te", "Te", "Te", "Te", "Zn", "Zn", "Zn", "Zn", "Te", "Te", "Te", "Te", "Zn", "Zn", "Zn", "Zn", "Te", "Te", "Te", "Te", "Zn", "Zn", "Zn", "Zn", "Te", "Te", "Te", "Te", "Zn", "Zn", "Zn", "Zn", "Te", "Te", "Te", "Te", "Zn", "Zn", "Zn", "Te", "Te", "Te", "Te", "Pt", "Pt", "Pt", "Pt", "Pt", "Pt", "Zn", "Zn", "Zn", "Zn", "Zn", "Pt", "Pt", "Pt", "Pt", "Pt", "Pt", "Pt", "Pt", "Pt", "Pt", "Pt", "Pt", "Pt", "Pt", "Pt", "Pt", "Pt", "Pt", "Pt", "Pt", "Pt", "Pt", "Pt", "Pt", "Pt", "Pt", "Pt", "Pt", "Pt", "Pt", "Pt", "Pt", "Pt", "Pt", "Pt", "Pt"], "cartesian_positions_angstrom": [[6.756, 6.142, -14.025], [0.97, 6.033, -13.987], [3.913, 6.04, -13.975], [6.72, 3.075, -13.899], [3.816, 3.161, -13.878], [3.812, 0.326, -13.845], [0.975, 3.231, -13.859], [6.746, 0.323, -13.769], [1.051, 0.366, -13.823], [8.042, 4.613, -12.362], [2.519, 4.738, -12.279], [8.305, 7.512, -12.309], [5.078, 1.734, -12.15], [8.251, 1.73, -12.176], [5.202, 7.454, -12.066], [5.394, 4.625, -12.057], [2.468, 7.334, -12.02], [2.211, 1.949, -11.766], [0.572, 5.848, -10.547], [6.537, 0.686, -10.268], [6.72, 6.766, -10.077], [6.326, 3.288, -9.96], [2.23, 0.093, -9.902], [2.211, 3.82, -9.84], [8.422, 0.217, -8.562], [4.614, 0.102, -8.626], [8.528, 4.417, -8.47], [4.387, 4.205, -8.282], [4.346, 6.496, -6.992], [4.325, 2.048, -6.803], [-0.002, 6.604, -6.905], [-0.014, 2.26, -6.871], [6.486, 2.162, -5.35], [6.486, 6.486, -5.35], [2.162, 2.162, -5.35], [2.162, 6.486, -5.35], [6.486, 4.324, -3.822], [6.486, 8.647, -3.822], [2.162, 4.324, -3.822], [2.162, 8.647, -3.822], [0.0, 0.0, -2.293], [0.0, 4.324, -2.293], [4.324, 0.0, -2.293], [4.324, 4.324, -2.293], [0.0, 2.162, -0.764], [0.0, 6.486, -0.764], [4.324, 2.162, -0.764], [4.324, 6.486, -0.764], [2.162, 6.486, 0.764], [2.162, 2.162, 0.764], [6.486, 6.486, 0.764], [6.486, 2.162, 0.764], [2.162, 8.647, 2.293], [2.162, 4.324, 2.293], [6.486, 8.647, 2.293], [6.486, 4.324, 2.293], [4.324, 4.324, 3.822], [4.324, 0.0, 3.822], [8.647, 4.324, 3.822], [8.647, 0.0, 3.822], [4.324, 6.486, 5.35], [4.324, 2.162, 5.35], [8.647, 6.486, 5.35], [8.647, 2.162, 5.35], [6.49, 2.295, 6.899], [6.454, 6.382, 6.886], [2.163, 2.229, 6.881], [2.189, 6.376, 6.914], [6.385, 0.012, 8.319], [2.122, 4.277, 8.49], [6.665, 4.356, 8.51], [2.203, 0.006, 8.38], [4.4, 4.003, 9.809], [8.622, 8.449, 9.702], [4.325, 0.292, 10.078], [4.29, 6.468, 11.311], [0.517, 6.15, 11.296], [7.036, 2.158, 11.407], [1.84, 2.218, 11.546], [4.447, 2.265, 11.806], [7.438, 8.191, 11.931], [2.448, 6.475, 13.137], [8.505, 3.4, 13.282], [5.771, 6.476, 13.396], [2.666, 0.6, 13.418], [5.549, 0.525, 13.529], [2.746, 3.817, 13.488], [5.77, 3.801, 13.526], [0.017, 0.753, 13.73], [8.379, 6.445, 13.734], [4.244, 2.238, 15.031], [4.153, 5.092, 15.178], [1.267, 4.987, 15.218], [4.114, 7.871, 15.246], [7.021, 2.123, 15.287], [7.086, 7.966, 15.343], [1.317, 7.828, 15.319], [7.096, 4.978, 15.348], [1.41, 2.194, 15.318], [2.75, 6.431, 17.181], [2.823, 3.604, 17.148], [2.791, 0.728, 17.137], [8.533, 6.448, 17.201], [8.572, 3.548, 17.148], [8.555, 0.698, 17.179], [5.622, 6.471, 17.164], [5.58, 3.582, 17.14], [5.588, 0.723, 17.133], [1.335, 4.986, 19.034], [1.369, 2.137, 18.992], [1.339, 7.907, 19.031], [7.098, 4.976, 18.959], [7.082, 2.141, 18.964], [7.09, 7.903, 18.984], [4.196, 5.028, 19.029], [4.219, 2.168, 19.04], [4.201, 7.922, 18.992], [8.517, 3.531, 20.849], [8.515, 0.748, 20.819], [8.522, 6.4, 20.825], [5.674, 3.594, 20.849], [5.672, 0.704, 20.84], [5.675, 6.45, 20.804], [2.778, 3.566, 20.912], [2.813, 0.759, 20.859], [2.758, 6.444, 20.85]]}}, {"contact_face": "(100)", "contact_strains_percent": [-1.8, -1.8], "area_angstrom2": 37.4, "formula": "Pt35Te14Zn16", "electron_barrier_eV": 1.04, "hole_barrier_eV": 0.92, "interface_energy_J_per_m2": 0.3, "k_mesh": [4, 4, 1], "largest_force_eV_per_angstrom": 0.041, "relaxation_settled": true, "thickest_mixed_layer_angstrom": 0.0, "contact_atoms": 35, "contact_atoms_over_3.6_angstrom_from_the_semiconductors": 25, "structure_from_the_learned_potential": {"lattice_angstrom": [[4.324, 4.324, 0.0], [-4.324, 4.324, 0.0], [2.909, 0.402, 35.658]], "species": ["Pt", "Pt", "Pt", "Pt", "Pt", "Pt", "Pt", "Pt", "Pt", "Pt", "Te", "Zn", "Zn", "Zn", "Te", "Te", "Zn", "Zn", "Te", "Te", "Zn", "Zn", "Te", "Te", "Zn", "Zn", "Te", "Te", "Zn", "Zn", "Te", "Te", "Zn", "Zn", "Te", "Te", "Zn", "Zn", "Zn", "Te", "Pt", "Pt", "Pt", "Pt", "Pt", "Pt", "Pt", "Pt", "Pt", "Pt", "Pt", "Pt", "Pt", "Pt", "Pt", "Pt", "Pt", "Pt", "Pt", "Pt", "Pt", "Pt", "Pt", "Pt", "Pt"], "cartesian_positions_angstrom": [[2.242, 4.281, -13.046], [0.544, 7.737, -13.009], [-1.173, 2.602, -12.972], [1.376, 1.684, -12.976], [-0.386, 5.181, -12.961], [1.371, 6.041, -11.046], [-0.298, 0.799, -11.008], [-1.215, 6.839, -10.84], [0.501, 3.404, -10.837], [-2.017, 4.254, -10.7], [2.281, 4.483, -9.206], [0.658, 7.532, -9.15], [1.247, 1.579, -9.158], [-0.683, 4.215, -8.598], [0.029, 2.195, -6.891], [0.0, 6.362, -6.916], [2.162, 6.486, -5.35], [2.162, 2.162, -5.35], [-2.162, 4.324, -3.822], [2.162, 4.324, -3.822], [4.324, 4.324, -2.293], [0.0, 4.324, -2.293], [0.0, 2.162, -0.764], [0.0, 6.486, -0.764], [2.162, 6.486, 0.764], [2.162, 2.162, 0.764], [-2.162, 4.324, 2.293], [2.162, 4.324, 2.293], [4.324, 4.324, 3.822], [0.0, 4.324, 3.822], [0.0, 2.162, 5.35], [0.0, 6.486, 5.35], [2.124, 6.566, 6.87], [2.203, 2.2, 6.862], [2.186, 4.344, 8.399], [-2.296, 4.372, 8.437], [-0.125, 0.74, 10.119], [-1.125, 3.712, 10.667], [1.567, 3.127, 10.666], [0.148, 6.421, 10.718], [-0.078, 2.07, 12.224], [3.393, 3.874, 12.349], [-1.82, 5.59, 12.352], [0.79, 4.672, 12.519], [-2.619, 3.003, 12.56], [-3.482, 4.757, 14.479], [1.671, 2.995, 14.487], [2.588, 5.547, 14.484], [-0.924, 3.829, 14.524], [-0.056, 6.454, 14.559], [-2.626, 2.982, 16.551], [0.828, 4.711, 16.55], [-0.035, 2.113, 16.538], [3.429, 3.859, 16.542], [-1.768, 5.588, 16.554], [-0.034, 6.44, 18.58], [-0.895, 3.839, 18.585], [2.562, 5.576, 18.59], [1.698, 2.992, 18.582], [-3.49, 4.72, 18.591], [-1.756, 5.573, 20.615], [-2.633, 2.976, 20.616], [0.841, 4.708, 20.634], [-0.027, 2.118, 20.625], [3.421, 3.847, 20.628]]}, "structure_relaxed_in_r2scan": {"lattice_angstrom": [[4.324, 4.324, 0.0], [-4.324, 4.324, 0.0], [2.909, 0.409, 35.596]], "species": ["Pt", "Pt", "Pt", "Pt", "Pt", "Pt", "Pt", "Pt", "Pt", "Pt", "Te", "Zn", "Zn", "Zn", "Te", "Te", "Zn", "Zn", "Te", "Te", "Zn", "Zn", "Te", "Te", "Zn", "Zn", "Te", "Te", "Zn", "Zn", "Te", "Te", "Zn", "Zn", "Te", "Te", "Zn", "Zn", "Zn", "Te", "Pt", "Pt", "Pt", "Pt", "Pt", "Pt", "Pt", "Pt", "Pt", "Pt", "Pt", "Pt", "Pt", "Pt", "Pt", "Pt", "Pt", "Pt", "Pt", "Pt", "Pt", "Pt", "Pt", "Pt", "Pt"], "cartesian_positions_angstrom": [[2.238, 4.277, -13.056], [0.539, 7.73, -13.026], [-1.169, 2.612, -12.969], [1.378, 1.681, -12.988], [-0.399, 5.17, -12.956], [1.368, 6.058, -11.062], [-0.281, 0.802, -11.032], [-1.221, 6.828, -10.862], [0.49, 3.4, -10.844], [-2.021, 4.258, -10.682], [2.283, 4.488, -9.241], [0.636, 7.503, -9.155], [1.227, 1.588, -9.159], [-0.656, 4.2, -8.598], [0.027, 2.185, -6.865], [0.009, 6.35, -6.893], [2.162, 6.486, -5.35], [2.162, 2.162, -5.35], [-2.162, 4.324, -3.822], [2.162, 4.324, -3.822], [4.324, 4.324, -2.293], [0.0, 4.324, -2.293], [0.0, 2.162, -0.764], [0.0, 6.486, -0.764], [2.162, 6.486, 0.764], [2.162, 2.162, 0.764], [-2.162, 4.324, 2.293], [2.162, 4.324, 2.293], [4.324, 4.324, 3.822], [0.0, 4.324, 3.822], [0.0, 2.162, 5.35], [0.0, 6.486, 5.35], [2.126, 6.568, 6.872], [2.207, 2.201, 6.872], [2.174, 4.345, 8.381], [-2.306, 4.369, 8.426], [-0.149, 0.715, 10.121], [-1.156, 3.73, 10.682], [1.578, 3.146, 10.68], [0.159, 6.413, 10.772], [-0.075, 2.071, 12.211], [3.397, 3.884, 12.368], [-1.83, 5.594, 12.379], [0.799, 4.657, 12.556], [-2.598, 3.013, 12.599], [-3.481, 4.776, 14.497], [1.678, 2.996, 14.501], [2.603, 5.548, 14.501], [-0.925, 3.835, 14.556], [-0.053, 6.468, 14.585], [-2.623, 2.984, 16.568], [0.828, 4.71, 16.537], [-0.032, 2.122, 16.556], [3.435, 3.875, 16.559], [-1.768, 5.6, 16.574], [-0.035, 6.444, 18.547], [-0.888, 3.825, 18.564], [2.554, 5.576, 18.564], [1.703, 3.004, 18.561], [-3.489, 4.738, 18.585], [-1.748, 5.574, 20.557], [-2.64, 2.967, 20.553], [0.836, 4.7, 20.569], [-0.024, 2.12, 20.595], [3.415, 3.86, 20.569]]}}, {"contact_face": "(311)", "contact_strains_percent": [3.5, -6.4], "area_angstrom2": 37.4, "formula": "Pt28Te14Zn14", "electron_barrier_eV": 1.07, "hole_barrier_eV": 0.89, "interface_energy_J_per_m2": 0.28, "rough_electron_barriers_at_the_semiconductors_upper_and_lower_faces_from_the_field_in_its_middle_eV": [0.94, 1.19], "k_mesh": [4, 4, 1], "largest_force_eV_per_angstrom": 0.054, "relaxation_settled": true, "thickest_mixed_layer_angstrom": 1.5, "contact_atoms": 28, "contact_atoms_over_3.6_angstrom_from_the_semiconductors": 12, "structure_from_the_learned_potential": {"lattice_angstrom": [[4.324, 4.324, 0.0], [-4.324, 4.324, 0.0], [3.708, -0.022, 32.481]], "species": ["Pt", "Pt", "Pt", "Pt", "Pt", "Pt", "Pt", "Pt", "Pt", "Te", "Te", "Zn", "Zn", "Te", "Te", "Zn", "Zn", "Te", "Te", "Zn", "Zn", "Te", "Te", "Zn", "Zn", "Te", "Te", "Zn", "Zn", "Te", "Te", "Zn", "Zn", "Te", "Te", "Pt", "Pt", "Pt", "Zn", "Pt", "Zn", "Pt", "Pt", "Pt", "Pt", "Pt", "Pt", "Pt", "Pt", "Pt", "Pt", "Pt", "Pt", "Pt", "Pt", "Pt"], "cartesian_positions_angstrom": [[-2.161, 3.871, -13.497], [0.738, 3.899, -13.443], [3.586, 3.898, -13.445], [-2.16, 6.27, -12.271], [0.72, 6.267, -12.224], [-0.717, 1.943, -12.226], [-3.787, 4.335, -10.908], [-0.53, 4.334, -10.906], [2.165, 4.126, -10.369], [-2.158, 2.423, -10.04], [-2.158, 5.959, -9.685], [0.388, 4.295, -8.512], [3.944, 4.295, -8.513], [-0.026, 2.151, -6.898], [0.026, 6.473, -6.898], [2.162, 6.486, -5.35], [2.162, 2.162, -5.35], [-2.162, 4.324, -3.822], [2.162, 4.324, -3.822], [4.324, 4.324, -2.293], [0.0, 4.324, -2.293], [0.0, 2.162, -0.764], [0.0, 6.486, -0.764], [2.162, 6.486, 0.764], [2.162, 2.162, 0.764], [-2.162, 4.324, 2.293], [2.162, 4.324, 2.293], [4.324, 4.324, 3.822], [0.0, 4.324, 3.822], [0.0, 2.162, 5.35], [0.0, 6.486, 5.35], [2.156, 6.483, 6.888], [2.162, 2.131, 6.89], [2.436, 4.316, 8.341], [-2.395, 4.307, 8.391], [-0.002, 0.057, 10.218], [-1.192, 4.48, 10.604], [1.439, 4.341, 10.657], [-0.005, 2.406, 11.538], [1.506, 6.865, 11.671], [-1.259, 6.852, 11.638], [-2.84, 4.978, 12.719], [3.028, 4.895, 12.798], [0.096, 4.901, 12.884], [1.544, 2.947, 14.039], [0.078, 7.298, 14.084], [-1.33, 2.976, 14.054], [-1.363, 5.347, 15.281], [1.551, 5.354, 15.284], [0.104, 1.026, 15.271], [0.09, 3.411, 16.51], [2.99, 3.41, 16.518], [-2.781, 3.414, 16.557], [-2.784, 5.797, 17.759], [0.091, 5.798, 17.79], [-1.324, 1.476, 17.791]]}, "structure_relaxed_in_r2scan": {"lattice_angstrom": [[4.324, 4.324, 0.0], [-4.324, 4.324, 0.0], [3.713, -0.07, 32.457]], "species": ["Pt", "Pt", "Pt", "Pt", "Pt", "Pt", "Pt", "Pt", "Pt", "Te", "Te", "Zn", "Zn", "Te", "Te", "Zn", "Zn", "Te", "Te", "Zn", "Zn", "Te", "Te", "Zn", "Zn", "Te", "Te", "Zn", "Zn", "Te", "Te", "Zn", "Zn", "Te", "Te", "Pt", "Pt", "Pt", "Zn", "Pt", "Zn", "Pt", "Pt", "Pt", "Pt", "Pt", "Pt", "Pt", "Pt", "Pt", "Pt", "Pt", "Pt", "Pt", "Pt", "Pt"], "cartesian_positions_angstrom": [[-2.171, 3.874, -13.474], [0.736, 3.897, -13.437], [3.595, 3.895, -13.436], [-2.166, 6.271, -12.27], [0.738, 6.254, -12.225], [-0.728, 1.936, -12.246], [-3.798, 4.342, -10.92], [-0.529, 4.336, -10.917], [2.162, 4.132, -10.411], [-2.166, 2.44, -10.027], [-2.163, 5.95, -9.683], [0.403, 4.28, -8.522], [3.922, 4.28, -8.522], [-0.023, 2.142, -6.89], [0.024, 6.466, -6.89], [2.162, 6.486, -5.35], [2.162, 2.162, -5.35], [-2.162, 4.324, -3.822], [2.162, 4.324, -3.822], [4.324, 4.324, -2.293], [0.0, 4.324, -2.293], [0.0, 2.162, -0.764], [0.0, 6.486, -0.764], [2.162, 6.486, 0.764], [2.162, 2.162, 0.764], [-2.162, 4.324, 2.293], [2.162, 4.324, 2.293], [4.324, 4.324, 3.822], [0.0, 4.324, 3.822], [0.0, 2.162, 5.35], [0.0, 6.486, 5.35], [2.154, 6.484, 6.893], [2.164, 2.129, 6.897], [2.452, 4.319, 8.346], [-2.413, 4.309, 8.411], [-0.009, 0.054, 10.202], [-1.175, 4.508, 10.594], [1.398, 4.388, 10.628], [-0.003, 2.42, 11.562], [1.531, 6.895, 11.653], [-1.251, 6.872, 11.686], [-2.845, 4.992, 12.705], [3.028, 4.912, 12.785], [0.109, 4.893, 12.881], [1.563, 2.938, 14.034], [0.09, 7.295, 14.062], [-1.354, 2.97, 14.054], [-1.355, 5.332, 15.282], [1.547, 5.334, 15.281], [0.113, 1.015, 15.276], [0.093, 3.398, 16.516], [2.985, 3.401, 16.52], [-2.773, 3.387, 16.52], [-2.782, 5.759, 17.75], [0.1, 5.782, 17.764], [-1.318, 1.449, 17.785]]}}], "notes_on_the_results": {"notes": ["the chemical potentials given are in the middle of the range that the two crystals allow; the search could add or remove atoms at those, as if from a reservoir, and the interface energy includes what that gained; had the two crystals been their only source, with pure elements left over, the same cells would give about 0.5 J/m², or less if those elements reacted in turn", "in 1 of its 3 cells the two crystals have mixed, so the interface isn't abrupt: the barrier there is that of the mixed layer found, and not of the contact's own crystal and face, and the interface energy includes the heat of that reaction, as far as this thin cell and short search let it go", "the calculated gap is 0.2 to 0.4 eV narrower than the measured one"]}, "run_times": ["structure search with the learned potential PET-MAD, 3 runs (56 to 126 atoms): 270 to 838 s each on 16 vCPUs (AMD EPYC, Intel Xeon).", "r²SCAN relaxation in our DFT code, 3 runs (56 to 126 atoms): 37 to 156 s each on 16 vCPUs (AMD EPYC).", "r²SCAN single point in our DFT code (126 atoms): 1,229 s on 16 vCPUs (AMD EPYC).", "r²SCAN single point in our DFT code, 2 runs (56 to 65 atoms): 53 to 66 s each on 16 vCPUs (AMD EPYC)."]}